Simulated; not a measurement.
{"formula": "Gd3Lu5O12", "space_group": "P1", "property": "electric field gradients and quadrupole couplings", "method": {"name": "r²SCAN", "program": "dft", "known_error": "In our tests on 74 crystals, none a known magnet or with a U, 83 quadrupole couplings lay typically 10% from the measured ones, but small ones can be far off, and in four salts with nearly degenerate d orbitals Fe's Mössbauer splittings were mostly 1.6 to 3 times too large."}, "notes": ["The gradients are for atoms at rest. Vzz is the tensor's principal value of largest size. A coupling is the size of eQVzz/h, for the isotope's tabulated quadrupole moment Q (Stone, IAEA, INDC(NDS)-0833, 2021). A site's number counts its element's sites in the structure's order.", "Spin–orbit coupling is left out, which can move the gradients at and beside Gd and Lu. In our tests it moved some heavy elements' by next to nothing, and Bi's in Bi₂Se₃ by over half.", "The gradients are those of the magnetic state, whose order, uneven filling of the orbitals or slight distortion can give a site a gradient or an asymmetry that the structure's symmetry forbids. Where it makes a site's atoms differ, the largest is given. An NQR line leaves out the hyperfine field of that order, which would split it.", "The remaining notes are on the crystal's structure and ground state.", "The gap in r²SCAN is typically 20 to 30% too narrow, by our tests.", "r²SCAN can choose the wrong magnetic order, or give one to a crystal that really has none."], "caution": "Some of these results are doubtful; see the notes after them.", "values": {"sites": {"Gd1": {"Vzz_1e21_V_per_m2": -16.9, "asymmetry": 0.74, "isotope": "155Gd", "quadrupole_coupling_size_MHz": 520, "highest_NQR_line_MHz": 282}, "Gd2": {"Vzz_1e21_V_per_m2": -13.5, "asymmetry": 0.83, "isotope": "155Gd", "quadrupole_coupling_size_MHz": 414, "highest_NQR_line_MHz": 229}, "Gd3": {"Vzz_1e21_V_per_m2": -15.6, "asymmetry": 0.6, "isotope": "155Gd", "quadrupole_coupling_size_MHz": 478, "highest_NQR_line_MHz": 253}, "Gd4": {"Vzz_1e21_V_per_m2": -12.6, "asymmetry": 0.79, "isotope": "155Gd", "quadrupole_coupling_size_MHz": 388, "highest_NQR_line_MHz": 213}, "Gd5": {"Vzz_1e21_V_per_m2": -17.2, "asymmetry": 0.73, "isotope": "155Gd", "quadrupole_coupling_size_MHz": 529, "highest_NQR_line_MHz": 287}, "Gd6": {"Vzz_1e21_V_per_m2": -15.5, "asymmetry": 0.6, "isotope": "155Gd", "quadrupole_coupling_size_MHz": 474, "highest_NQR_line_MHz": 251}, "Lu1": {"Vzz_1e21_V_per_m2": -15.2, "asymmetry": 0.32, "isotope": "175Lu", "quadrupole_coupling_size_MHz": 1280, "highest_NQR_line_MHz": 272}, "Lu2": {"Vzz_1e21_V_per_m2": 24.9, "asymmetry": 0.22, "isotope": "175Lu", "quadrupole_coupling_size_MHz": 2103, "highest_NQR_line_MHz": 448}, "Lu3": {"Vzz_1e21_V_per_m2": 26.1, "asymmetry": 0.2, "isotope": "175Lu", "quadrupole_coupling_size_MHz": 2202, "highest_NQR_line_MHz": 470}, "Lu4": {"Vzz_1e21_V_per_m2": -12.6, "asymmetry": 0.42, "isotope": "175Lu", "quadrupole_coupling_size_MHz": 1063, "highest_NQR_line_MHz": 224}, "Lu5": {"Vzz_1e21_V_per_m2": -15.1, "asymmetry": 0.34, "isotope": "175Lu", "quadrupole_coupling_size_MHz": 1271, "highest_NQR_line_MHz": 269}, "Lu6": {"Vzz_1e21_V_per_m2": -12.5, "asymmetry": 0.44, "isotope": "175Lu", "quadrupole_coupling_size_MHz": 1053, "highest_NQR_line_MHz": 221}, "Lu7": {"Vzz_1e21_V_per_m2": -13.4, "asymmetry": 0.84, "isotope": "175Lu", "quadrupole_coupling_size_MHz": 1131, "highest_NQR_line_MHz": 224}, "Lu8": {"Vzz_1e21_V_per_m2": 27.0, "asymmetry": 0.1, "isotope": "175Lu", "quadrupole_coupling_size_MHz": 2280, "highest_NQR_line_MHz": 488}, "Lu9": {"Vzz_1e21_V_per_m2": 26.2, "asymmetry": 0.17, "isotope": "175Lu", "quadrupole_coupling_size_MHz": 2210, "highest_NQR_line_MHz": 472}, "Lu10": {"Vzz_1e21_V_per_m2": -13.9, "asymmetry": 0.9, "isotope": "175Lu", "quadrupole_coupling_size_MHz": 1177, "highest_NQR_line_MHz": 230}, "O1": {"Vzz_1e21_V_per_m2": 2.07, "asymmetry": 0.12, "Vzz_axis": "at 34° to its shortest bond (to Lu)", "isotope": "17O", "quadrupole_coupling_size_MHz": 1.28, "highest_NQR_line_MHz": 0.384}, "O2": {"Vzz_1e21_V_per_m2": 1.59, "asymmetry": 0.15, "Vzz_axis": "at 42° to its shortest bond (to Lu)", "isotope": "17O", "quadrupole_coupling_size_MHz": 0.986, "highest_NQR_line_MHz": 0.294}, "O3": {"Vzz_1e21_V_per_m2": 1.84, "asymmetry": 0.71, "Vzz_axis": "at 84° to its shortest bond (to Lu)", "isotope": "17O", "quadrupole_coupling_size_MHz": 1.14, "highest_NQR_line_MHz": 0.316}, "O4": {"Vzz_1e21_V_per_m2": 1.14, "asymmetry": 0.55, "Vzz_axis": "at 81° to its shortest bond (to Lu)", "isotope": "17O", "quadrupole_coupling_size_MHz": 0.708, "highest_NQR_line_MHz": 0.202}, "O5": {"Vzz_1e21_V_per_m2": 1.86, "asymmetry": 0.68, "Vzz_axis": "at 83° to its shortest bond (to Lu)", "isotope": "17O", "quadrupole_coupling_size_MHz": 1.15, "highest_NQR_line_MHz": 0.322}, "O6": {"Vzz_1e21_V_per_m2": 1.69, "asymmetry": 0.15, "Vzz_axis": "at 44° to its shortest bond (to Lu)", "isotope": "17O", "quadrupole_coupling_size_MHz": 1.05, "highest_NQR_line_MHz": 0.313}, "O7": {"Vzz_1e21_V_per_m2": 1.58, "asymmetry": 0.4, "Vzz_axis": "at 30° to its shortest bond (to Lu)", "isotope": "17O", "quadrupole_coupling_size_MHz": 0.976, "highest_NQR_line_MHz": 0.284}, "O8": {"Vzz_1e21_V_per_m2": 1.65, "asymmetry": 0.96, "Vzz_axis": "at 86° to its shortest bond (to Lu)", "isotope": "17O", "quadrupole_coupling_size_MHz": 1.02, "highest_NQR_line_MHz": 0.271}, "O9": {"Vzz_1e21_V_per_m2": 1.46, "asymmetry": 0.32, "Vzz_axis": "at 45° to its shortest bond (to Lu)", "isotope": "17O", "quadrupole_coupling_size_MHz": 0.901, "highest_NQR_line_MHz": 0.265}, "O10": {"Vzz_1e21_V_per_m2": 1.53, "asymmetry": 0.6, "Vzz_axis": "at 87° to its shortest bond (to Lu)", "isotope": "17O", "quadrupole_coupling_size_MHz": 0.948, "highest_NQR_line_MHz": 0.268}, "O11": {"Vzz_1e21_V_per_m2": 1.68, "asymmetry": 0.39, "Vzz_axis": "at 32° to its shortest bond (to Lu)", "isotope": "17O", "quadrupole_coupling_size_MHz": 1.04, "highest_NQR_line_MHz": 0.304}, "O12": {"Vzz_1e21_V_per_m2": 1.54, "asymmetry": 0.36, "Vzz_axis": "at 80° to its shortest bond (to Lu)", "isotope": "17O", "quadrupole_coupling_size_MHz": 0.955, "highest_NQR_line_MHz": 0.28}, "O13": {"Vzz_1e21_V_per_m2": 1.67, "asymmetry": 0.41, "Vzz_axis": "at 32° to its shortest bond (to Lu)", "isotope": "17O", "quadrupole_coupling_size_MHz": 1.03, "highest_NQR_line_MHz": 0.301}, "O14": {"Vzz_1e21_V_per_m2": 1.15, "asymmetry": 0.45, "Vzz_axis": "at 81° to its shortest bond (to Lu)", "isotope": "17O", "quadrupole_coupling_size_MHz": 0.714, "highest_NQR_line_MHz": 0.207}, "O15": {"Vzz_1e21_V_per_m2": -1.58, "asymmetry": 0.97, "Vzz_axis": "at 86° to its shortest bond (to Lu)", "isotope": "17O", "quadrupole_coupling_size_MHz": 0.977, "highest_NQR_line_MHz": 0.26}, "O16": {"Vzz_1e21_V_per_m2": 1.43, "asymmetry": 0.64, "Vzz_axis": "at 83° to its shortest bond (to Lu)", "isotope": "17O", "quadrupole_coupling_size_MHz": 0.884, "highest_NQR_line_MHz": 0.248}, "O17": {"Vzz_1e21_V_per_m2": 1.5, "asymmetry": 0.51, "Vzz_axis": "at 42° to its shortest bond (to Lu)", "isotope": "17O", "quadrupole_coupling_size_MHz": 0.93, "highest_NQR_line_MHz": 0.267}, "O18": {"Vzz_1e21_V_per_m2": 1.78, "asymmetry": 0.41, "Vzz_axis": "at 35° to its shortest bond (to Lu)", "isotope": "17O", "quadrupole_coupling_size_MHz": 1.1, "highest_NQR_line_MHz": 0.32}, "O19": {"Vzz_1e21_V_per_m2": 2.01, "asymmetry": 0.53, "Vzz_axis": "at 83° to its shortest bond (to Lu)", "isotope": "17O", "quadrupole_coupling_size_MHz": 1.24, "highest_NQR_line_MHz": 0.355}, "O20": {"Vzz_1e21_V_per_m2": 1.9, "asymmetry": 0.25, "Vzz_axis": "at 34° to its shortest bond (to Lu)", "isotope": "17O", "quadrupole_coupling_size_MHz": 1.17, "highest_NQR_line_MHz": 0.348}, "O21": {"Vzz_1e21_V_per_m2": 1.5, "asymmetry": 0.32, "Vzz_axis": "at 80° to its shortest bond (to Lu)", "isotope": "17O", "quadrupole_coupling_size_MHz": 0.926, "highest_NQR_line_MHz": 0.273}, "O22": {"Vzz_1e21_V_per_m2": 1.91, "asymmetry": 0.27, "Vzz_axis": "at 35° to its shortest bond (to Lu)", "isotope": "17O", "quadrupole_coupling_size_MHz": 1.18, "highest_NQR_line_MHz": 0.35}, "O23": {"Vzz_1e21_V_per_m2": 1.63, "asymmetry": 0.55, "Vzz_axis": "at 85° to its shortest bond (to Lu)", "isotope": "17O", "quadrupole_coupling_size_MHz": 1.01, "highest_NQR_line_MHz": 0.287}, "O24": {"Vzz_1e21_V_per_m2": 1.37, "asymmetry": 0.56, "Vzz_axis": "at 45° to its shortest bond (to Lu)", "isotope": "17O", "quadrupole_coupling_size_MHz": 0.847, "highest_NQR_line_MHz": 0.241}}}, "structure": {"cell": {"a": 9.098, "b": 9.115, "c": 9.116, "alpha": 109.52, "beta": 109.33, "gamma": 109.41}, "sites": [["Gd", "1a", 0, 0, 0], ["Gd", "1a", 0.0313, 0.7494, 0.2179], ["Gd", "1a", 0.2206, 0.9673, 0.6893], ["Gd", "1a", 0.2862, 0.4665, 0.2518], ["Gd", "1a", 0.5037, 0.9358, 0.4342], ["Gd", "1a", 0.7815, 0.4645, 0.7474], ["Lu", "1a", 0.0011, 0.4966, 0.5013], ["Lu", "1a", 0.2484, 0.2198, 0.4715], ["Lu", "1a", 0.2532, 0.7133, 0.9652], ["Lu", "1a", 0.4674, 0.6823, 0.7198], ["Lu", "1a", 0.5001, 0.4344, 0.9355], ["Lu", "1a", 0.5384, 0.2518, 0.2183], ["Lu", "1a", 0.716, 0.9679, 0.1826], ["Lu", "1a", 0.7508, 0.2173, 0.9698], ["Lu", "1a", 0.752, 0.7155, 0.4651], ["Lu", "1a", 0.9672, 0.1825, 0.7156], ["O", "1a", 0.0183, 0.2596, 0.995], ["O", "1a", 0.0181, 0.748, 0.9544], ["O", "1a", 0.0257, 0.4424, 0.7257], ["O", "1a", 0.2074, 0.4446, 0.4617], ["O", "1a", 0.2205, 0.2338, 0.7126], ["O", "1a", 0.2423, 0.6753, 0.1914], ["O", "1a", 0.2627, 0.7529, 0.7403], ["O", "1a", 0.2912, 0.2068, 0.237], ["O", "1a", 0.2944, 0.9968, 0.4805], ["O", "1a", 0.479, 0.9873, 0.1967], ["O", "1a", 0.4859, 0.1791, 0.9426], ["O", "1a", 0.4931, 0.6846, 0.9814], ["O", "1a", 0.5153, 0.4553, 0.696], ["O", "1a", 0.5196, 0.4908, 0.1973], ["O", "1a", 0.5303, 0.7273, 0.5177], ["O", "1a", 0.7104, 0.9461, 0.9248], ["O", "1a", 0.7131, 0.1831, 0.7032], ["O", "1a", 0.7398, 0.4769, 0.4938], ["O", "1a", 0.7667, 0.9564, 0.4331], ["O", "1a", 0.776, 0.4831, 0.0091], ["O", "1a", 0.7975, 0.2502, 0.2403], ["O", "1a", 0.9786, 0.6995, 0.4275], ["O", "1a", 0.979, 0.9849, 0.2443], ["O", "1a", 0.9814, 0.9431, 0.7308]], "relaxed_in": "r²SCAN", "starting_structure": "a guess, made by putting other elements into another crystal's structure, and relaxing or resizing it with learned potentials"}, "ground_state": {"method": "r²SCAN", "program": "dft", "energy_above_hull_meV_per_atom": 9, "magnetic_order": "ferrimagnetic", "kind_of_order_is_decided_in_this_method": false}, "notes_on_the_results": {"notes": ["By Löwdin's projections, O1's p orbital along the axis of Vzz holds 1.65 electrons, and the two across it 1.67 each on average; O19's p orbital along the axis of Vzz holds 1.66 electrons, and the two across it 1.68 each on average; O22's p orbital along the axis of Vzz holds 1.66 electrons, and the two across it 1.67 each on average. These counts move charge from anions to cations, so they compare only between sites with like neighbours, and to about 0.03 electron. In our tests an imbalance of under 0.2 electron followed the gradient poorly.", "The gradient at Gd1, Gd2, Gd3, Gd4, Gd5 and Gd6 is less sure than the known error says: in our tests on three metals, Gd's was 0.4 to 1.6 times the measured one.", "Where the asymmetry is near 1, Vzz's sign and axis say little.", "The remaining notes are on the crystal's structure and ground state.", "The magnetic order is undecided, since the lowest states are too close to rank with confidence.", "The gap depends on the order: in r²SCAN and on the same k-points, another state, with opposed spins and no net moment, has a gap that is 0.05 eV wider."]}, "run_times": {"this_property": ["r²SCAN single point with electric field gradients (40 atoms, 4×4×4 k-mesh, spin-polarised): 8.4 min on 16 vCPUs (AMD EPYC).", "r²SCAN single point (40 atoms, 4×4×4 k-mesh, spin-polarised): 10 min on 16 vCPUs (AMD EPYC).", "Together these used 4.9 vCPU-hours."]}}